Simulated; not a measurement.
{"formula": "CuGa3", "space_group": "P4/mmm", "property": "plasma frequency and Fermi velocity", "method": {"name": "r²SCAN", "program": "The DFT code and BoltzTraP2 26.3.1", "known_error": "In our tests on 28 metals, its plasma frequencies missed the measured ones by 13% in the median and were mostly too high, most of all in the magnets Fe and FeSn, at 1.7 and 2.6 times the measured."}, "notes": ["BoltzTraP2 interpolated the bands from 760 irreducible k-points. The sums over the Fermi surface are at 300 K, without spin–orbit coupling. The plasma frequency is Drude's, unscreened. All electrons are taken to have one mean free path λ, which isn't calculated. Correlations that make electrons heavier are left out."], "structure": {"cell": {"a": 2.818, "c": 7.784}, "sites": [["Cu", "1a", 0, 0, 0], ["Ga", "1b", 0, 0, 0.5], ["Ga", "2h", 0.5, 0.5, 0.2174]], "relaxed_in": "r²SCAN", "starting_structure": "a calculated one from the Alexandria database"}, "values": {"plasma_frequency_eV": 9.76, "rms_fermi_velocity_1e5_m_per_s": 13.9, "resistivity_times_mean_free_path_1e-16_ohm_m2": 7.64, "lowest_plasma_frequency_eV": 8.02, "highest_plasma_frequency_eV": 10.52, "resistivity_times_mean_free_path_along_best_axis_1e-16_ohm_m2": 6.77, "resistivity_times_mean_free_path_along_worst_axis_1e-16_ohm_m2": 10.3}, "ground_state": {"method": "r²SCAN", "program": "dft", "energy_above_hull_meV_per_atom": 140, "magnetic_order": "none"}, "notes_on_the_results": {"notes": ["The plasma frequency is 10.52 eV in the ab plane and 8.02 along c, with a root mean square of 9.76. On their own k-mesh, these sums have 0.29 states per eV and atom at the Fermi level.", "The resistivity times λ is 6.77 × 10⁻¹⁶ Ω m² in the ab plane and 10.3 along c, with a harmonic mean of 7.64.", "The remaining notes are on the crystal's structure and ground state.", "Another structure of this formula, one from Alexandria in space group Immm, lies 98 meV per atom below the crystal."]}, "run_times": {"this_property": ["r²SCAN single point with band energies, 5 runs (4 atoms, 726 k-points): from 11 s (bands at 126 k-points) to 14 s (bands at 760 k-points) on 4 vCPUs (Intel Xeon), summing to 61 s.", "BoltzTraP2, band interpolation and Boltzmann transport, 3 runs (4 atoms, 4 bands): from 10 s (315 irreducible k-points) to 14 s (126 irreducible k-points) on 4 vCPUs (AMD EPYC), summing to 35 s.", "Together these used 6.4 vCPU-minutes."]}}